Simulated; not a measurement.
{"formula": "PbSe2", "space_group": "C2/m", "property": "band gap under pressure", "method": {"name": "r²SCAN+rVV10, from cells of slightly less and more volume with the shape and atoms relaxed, at 0 K", "program": "dft", "known_error": "In our tests of r²SCAN on nine mostly stiff crystals without moments, the gap's dE/d ln V was on average 1.0 eV from the measured one and its dE/dP 7 meV per GPa, though a soft crystal's error per GPa can be many times that."}, "notes": ["The slopes leave out spin–orbit coupling, which can change them.", "The remaining notes are on the crystal's structure and ground state.", "With spin–orbit coupling a gap in r²SCAN+rVV10 is usually too narrow, so it needn't be nearer the real one than the gap without."], "caution": "Some of these results are doubtful; see the notes after them.", "structure": {"cell": {"a": 10.171, "b": 4.447, "c": 8.493, "beta": 110.53}, "sites": [["Pb", "4i", 0.2, 0, 0.2301], ["Se", "4i", 0.1231, 0, 0.5349], ["Se", "4i", 0.4898, 0, 0.1355]], "relaxed_in": "r²SCAN+rVV10", "starting_structure": "a calculated one from the Alexandria database"}, "values": {"gap_slope_with_pressure_meV_per_GPa": 58.0, "gap_slope_with_log_volume_eV": -1.43, "least_direct_gap_slope_with_log_volume_eV": -1.68, "hydrostatic_bulk_modulus_GPa": 24.7}, "ground_state": {"method": "r²SCAN+rVV10", "program": "dft", "energy_above_hull_meV_per_atom": 98, "band_gap_eV": 0.64, "band_gap_with_spin_orbit_eV": 0.52, "magnetic_order": "none"}, "notes_on_the_results": {"notes": ["With 2% less and more volume (steps of 0.02 in ln V), and the shape and atoms relaxed, the pressure changes by +0.51 and −0.47 GPa, which is a bulk modulus of 24.7 GPa. Each 1% of volume changes a by 0.11%, b by 0.21% and c by 0.59%, and the angles too.", "The r²SCAN+rVV10 gap changes by +32 meV when squeezed and by −26 meV when stretched, so dE/d ln V is −1.43 eV and dE/dP is 58.0 meV per GPa.", "The least direct gap changes by +36 meV when squeezed and by −31 meV when stretched, so its dE/d ln V is −1.68 eV and its dE/dP is 68.3 meV per GPa.", "Its elastic constants didn't settle whether the structure is mechanically stable, and these results are for it with its symmetry kept.", "The remaining notes are on the crystal's structure and ground state.", "Another structure of this formula, one from the Materials Project in space group I4/mcm, lies 68 meV per atom below the crystal.", "Spin–orbit coupling narrows the gap in r²SCAN+rVV10 little, if at all. In our tests on such compounds of Pb, Bi or Po, that gap was typically 20 to 30% narrower than HSE06's, which may itself be too wide."]}, "run_times": {"this_property": ["r²SCAN+rVV10 relaxation in a fixed cell, 9 runs (6 atoms, 240 k-points): from 10 s (3 steps) to 18 s (5 steps) on 16 vCPUs (AMD EPYC), summing to 2.0 min.", "r²SCAN+rVV10 single point with band energies, 3 runs (6 atoms, 120 k-points, bands at 63 k-points): 17 s each on 4 vCPUs (AMD EPYC), summing to 51 s.", "Together these used 36 vCPU-minutes."]}}